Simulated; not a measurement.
{"material": "amorphous SiO₂/largely crystalline HfO₂ with an oxide layer of 50% Ce and 50% Mg", "family": "dipole layers between amorphous silica and largely crystalline hafnia", "design": {"dopant": "Ce", "codopant": "Mg", "share": 50}, "added_cations_1e14_per_cm2": {"Ce": 3.63, "Mg": 3.63}, "method": "Learned potentials made this structure. NEP89 quenched the two films, and PET-MAD relaxed them, and then, with every mass set to 25 u, melted the middle of the stack at 5000 K, held it at 3200 K for 4.5 ps, cooled it to 1400 K in 9 ps and then to 100 K, and relaxed it. r²SCAN at 500 eV (PAW, Γ point, dipole correction) then relaxed it for up to 12 steps, towards 0.12 eV/Å. Atoms tagged 0 stayed where the potentials put them, and those tagged 2 moved as one body. The undoped stacks' and crystalline oxides' values were calculated beforehand in the DFT code, with the same PAW files. A threshold shift is the vacuum step of a blank, which is the same stack with a layer of HfO₂, less this stack's.", "check_against_measurements": "This method missed its check: for six elements, differences between mean shifts were 0.32 V off, where 0.25 was allowed and predicting no change gives 0.44. That supports a large change's direction, and not its size. The other quantities are unchecked. No measured shift was compared for Ce.", "limits": "There is no silicon channel, gate metal or fixed charge, and the layer was put at the interface by hand. The potentials have no explicit long-range electrostatics. PET-MAD's energies favour large dipoles more than r²SCAN's do, so it probably exaggerates differences between layers. The slab's free faces can set its gap. The melt's height is fixed by an assumed volume for each oxide, which the added thickness mostly repeats.", "note": "This is one small glass. Its step scatters from glass to glass by 0.6 to 1.2 V, depending on the layer, so only the mean of many is a prediction. A state's shares are as the DFT code divides it among the atoms, and another division would give other shares.", "zero_of_the_shifts": "The blank only adds HfO₂ to HfO₂, which should shift nothing, yet its vacuum step lies 0.26 ± 0.05 V from that of the stack with no layer, for an unknown cause. So the zero of these shifts is unsure by about that much, and those from the blank were mostly more negative than the measured ones.", "threshold_shift_of_all_cells_V": {"mean": -0.422, "standard_error": 0.064, "cells": 125, "mean_from_the_stack_with_no_layer": -0.147}, "r2SCAN": {"vacuum_step_hafnia_less_silica_eV": -0.66, "slab_gap_eV": 1.055, "highest_filled_state_shares": {"Si": 0.0, "O": 0.95, "Hf": 0.05, "Ce": 0.0, "Mg": 0.0}, "lowest_empty_state_shares": {"Si": 0.0, "O": 0.04, "Hf": 0.0, "Ce": 0.96, "Mg": 0.0}, "threshold_shift_V": -0.866, "largest_force_left_eV_per_angstrom": 1.179, "dopants": {"Ce": {"effective_coordination_number": 5.04, "oxygen_bond_angstrom": 2.245, "share_of_its_oxygens_on_Si": 0.38, "share_of_its_oxygens_on_Hf": 0.57}, "Mg": {"effective_coordination_number": 4.5, "oxygen_bond_angstrom": 2.066, "share_of_its_oxygens_on_Si": 0.41, "share_of_its_oxygens_on_Hf": 0.53}}, "Si_O_Si_bridges": 43, "oxygens_on_one_Si": 12, "O_O_bonds": 0}, "structure_from_the_learned_potentials": {"cell_angstrom": [10.5, 10.5, 29.0], "elements": "Si Si O O Si O Si O Si Si O O O O O O Si O O Si O O Si O O O O O Si O O O O Si O O Si Si O O Si O Si Si O O Si Si O O O O O O Si O O O O O O O Si O O Si O Si Si O O Si O O O Hf Hf O Hf Hf O Hf Hf O O O O O O Hf O O O O O O O O O Hf Hf O O O Hf Hf O O O Hf O O O O Hf O Hf O O Hf Hf O Hf Hf Hf Hf O O O O O Hf O Hf O O O O O Hf O O O Hf Ce O Mg O Ce O O Ce Ce Mg O O O O O O Mg O O Mg", "tags": "10101111000111100010000110110000000110011110001110101001110001100001000111221222111212212211122122212112111212222121112212112121112222112121112211111111111111111111", "positions_angstrom": [[1.582, 5.562, 14.014], [3.743, 7.962, 6.237], [9.753, 1.937, 13.849], [6.683, 7.696, 8.132], [9.352, 8.566, 12.126], [4.352, 6.22, 12.139], [6.6, 10.227, 12.892], [2.688, 5.603, 9.233], [7.82, 4.75, 7.29], [2.595, 2.684, 7.567], [5.491, 1.182, 6.403], [2.605, 0.387, 12.732], [7.105, 0.119, 14.366], [5.063, 0.487, 12.969], [6.452, 9.998, 10.276], [7.615, 5.301, 8.809], [2.109, 6.927, 8.547], [10.08, 1.79, 8.403], [6.275, 6.942, 10.515], [6.416, 6.373, 9.017], [4.412, 10.348, 8.366], [3.906, 3.559, 7.886], [4.159, 0.345, 6.829], [5.611, 8.601, 12.714], [6.816, 6.17, 12.909], [9.396, 4.462, 7.127], [5.209, 4.052, 13.187], [4.232, 0.991, 10.566], [6.806, 7.455, 6.52], [1.114, 6.364, 7.415], [6.284, 1.548, 8.9], [2.072, 2.208, 9.003], [2.573, 7.153, 5.385], [4.028, 4.717, 9.007], [5.128, 5.672, 8.354], [0.171, 4.729, 13.777], [0.112, 8.836, 9.299], [6.64, 1.864, 7.334], [7.368, 5.939, 6.265], [1.948, 2.213, 15.459], [6.15, 5.056, 14.002], [1.32, 7.096, 13.566], [0.902, 8.476, 14.308], [9.496, 8.738, 6.592], [3.752, 9.564, 5.937], [1.523, 3.654, 6.893], [3.838, 1.208, 12.112], [0.784, 1.306, 9.43], [4.35, 4.238, 10.525], [0.493, 5.216, 5.197], [9.275, 6.983, 11.983], [6.892, 3.44, 7.057], [0.092, 1.483, 10.858], [9.544, 8.254, 8.153], [1.056, 6.641, 5.823], [9.717, 9.164, 10.61], [1.251, 7.75, 9.62], [3.405, 2.746, 12.281], [3.296, 7.754, 7.802], [2.926, 1.389, 6.676], [8.011, 1.134, 6.937], [0.922, 10.219, 9.0], [3.97, 4.452, 12.168], [10.473, 7.84, 5.64], [5.292, 7.533, 5.905], [9.605, 1.288, 6.909], [10.063, 10.273, 6.527], [5.32, 0.374, 9.582], [0.107, 3.94, 6.189], [7.954, 8.522, 6.05], [10.096, 2.412, 5.8], [5.707, 7.078, 12.036], [5.755, 9.336, 20.246], [8.561, 1.009, 18.977], [1.908, 4.047, 21.986], [8.627, 0.546, 23.368], [8.922, 5.644, 13.439], [4.626, 7.552, 21.792], [3.381, 0.548, 23.377], [6.042, 2.298, 22.267], [4.812, 9.289, 15.674], [8.977, 7.65, 16.574], [2.302, 5.611, 17.519], [9.878, 4.05, 21.782], [3.49, 9.349, 19.098], [9.877, 0.549, 21.785], [4.677, 2.302, 23.744], [8.433, 3.949, 18.941], [4.626, 0.552, 21.79], [0.794, 5.798, 22.267], [0.957, 4.052, 17.945], [7.257, 1.28, 12.152], [5.851, 2.292, 20.086], [9.876, 7.55, 21.782], [1.907, 7.55, 21.987], [7.304, 6.361, 16.738], [9.925, 2.301, 23.742], [7.485, 9.299, 23.791], [7.484, 5.794, 23.796], [7.133, 2.369, 18.268], [6.042, 9.298, 22.269], [3.387, 2.162, 19.226], [3.334, 5.806, 19.496], [2.234, 2.299, 23.803], [10.23, 7.546, 19.544], [10.477, 0.455, 19.315], [7.341, 8.928, 16.68], [2.235, 9.299, 23.802], [0.653, 9.295, 20.201], [3.379, 7.548, 23.379], [7.156, 0.548, 21.976], [4.627, 4.056, 21.792], [1.906, 0.548, 21.989], [8.157, 7.485, 19.643], [0.794, 2.298, 22.271], [5.854, 0.559, 18.124], [7.36, 5.784, 18.623], [5.854, 5.782, 20.155], [9.926, 9.295, 23.742], [8.63, 7.545, 23.368], [10.314, 4.051, 19.522], [7.483, 2.296, 23.791], [4.494, 0.602, 19.658], [4.386, 7.509, 19.649], [0.793, 9.298, 22.27], [5.537, 7.516, 16.329], [7.157, 4.048, 21.977], [7.56, 4.246, 14.268], [0.518, 2.262, 20.101], [5.364, 5.976, 15.048], [7.153, 7.546, 21.984], [3.379, 4.048, 23.378], [9.925, 5.796, 23.739], [8.63, 4.046, 23.367], [0.53, 5.781, 20.196], [7.283, 1.939, 16.384], [4.676, 5.799, 23.754], [1.327, 0.567, 17.864], [2.233, 5.799, 23.798], [4.485, 4.024, 19.416], [3.69, 7.234, 17.179], [9.594, 9.108, 18.197], [4.678, 9.301, 23.748], [6.039, 5.796, 22.275], [1.195, 2.206, 13.654], [7.983, 9.421, 12.274], [6.311, 0.114, 16.099], [1.368, 7.454, 18.204], [2.229, 9.092, 17.133], [8.912, 6.992, 14.712], [2.237, 9.246, 14.782], [8.342, 0.761, 10.606], [7.423, 9.411, 18.877], [2.202, 2.49, 17.468], [10.412, 9.16, 13.205], [0.25, 8.377, 15.8], [5.89, 7.566, 18.368], [6.07, 4.141, 18.166], [9.496, 6.282, 17.991], [3.542, 4.085, 17.603], [3.91, 9.587, 13.884], [1.977, 5.567, 15.564], [2.539, 4.788, 12.977], [7.903, 2.036, 14.488]]}, "structure_after_r2SCAN": {"cell_angstrom": [10.5, 10.5, 29.0], "elements": "Si Si O O Si O Si O Si Si O O O O O O Si O O Si O O Si O O O O O Si O O O O Si O O Si Si O O Si O Si Si O O Si Si O O O O O O Si O O O O O O O Si O O Si O Si Si O O Si O O O Hf Hf O Hf Hf O Hf Hf O O O O O O Hf O O O O O O O O O Hf Hf O O O Hf Hf O O O Hf O O O O Hf O Hf O O Hf Hf O Hf Hf Hf Hf O O O O O Hf O Hf O O O O O Hf O O O Hf Ce O Mg O Ce O O Ce Ce Mg O O O O O O Mg O O Mg", "tags": "10101111000111100010000110110000000110011110001110101001110001100001000111221222111212212211122122212112111212222121112212112121112222112121112211111111111111111111", "positions_angstrom": [[1.382, 4.893, 13.895], [3.743, 7.962, 6.237], [9.365, 1.183, 13.26], [6.683, 7.696, 8.132], [9.216, 8.21, 12.067], [4.292, 5.858, 12.134], [6.414, 9.732, 12.996], [2.713, 5.625, 9.262], [7.82, 4.75, 7.29], [2.595, 2.684, 7.567], [5.491, 1.182, 6.403], [2.498, -0.081, 12.585], [7.023, -0.54, 14.448], [4.858, 0.026, 13.209], [6.852, 9.969, 9.966], [7.615, 5.301, 8.809], [2.109, 6.927, 8.547], [10.08, 1.79, 8.403], [6.207, 6.846, 10.529], [6.416, 6.373, 9.017], [4.412, 10.348, 8.366], [3.906, 3.559, 7.886], [4.159, 0.345, 6.829], [5.508, 8.227, 12.729], [6.767, 5.751, 12.804], [9.396, 4.462, 7.127], [5.187, 3.59, 12.98], [4.494, 0.475, 10.72], [6.806, 7.455, 6.52], [1.114, 6.364, 7.415], [6.284, 1.548, 8.9], [2.072, 2.208, 9.003], [2.573, 7.153, 5.385], [4.028, 4.717, 9.007], [5.128, 5.672, 8.354], [0.031, 4.016, 13.5], [0.086, 8.798, 9.328], [6.64, 1.864, 7.334], [7.368, 5.939, 6.265], [1.599, 1.493, 15.211], [6.132, 4.554, 13.83], [0.927, 6.415, 13.544], [0.681, 7.834, 14.297], [9.496, 8.738, 6.592], [3.752, 9.564, 5.937], [1.523, 3.654, 6.893], [3.817, 0.759, 12.141], [0.785, 1.302, 9.405], [4.267, 4.001, 10.443], [0.493, 5.216, 5.197], [9.127, 6.641, 11.833], [6.892, 3.44, 7.057], [0.244, 1.494, 10.9], [9.544, 8.254, 8.153], [1.056, 6.641, 5.823], [9.726, 9.021, 10.692], [1.255, 7.742, 9.628], [3.328, 2.293, 12.165], [3.296, 7.754, 7.802], [2.926, 1.389, 6.676], [8.011, 1.134, 6.937], [0.853, 10.198, 9.04], [3.891, 4.038, 12.072], [10.473, 7.84, 5.64], [5.292, 7.533, 5.905], [9.605, 1.288, 6.909], [10.063, 10.273, 6.527], [5.507, 0.234, 9.517], [0.107, 3.94, 6.189], [7.954, 8.522, 6.05], [10.096, 2.412, 5.8], [5.63, 6.715, 12.034], [5.575, 8.525, 20.204], [8.393, 0.198, 18.939], [1.73, 3.227, 21.948], [8.45, -0.274, 23.33], [8.882, 5.173, 13.21], [4.449, 6.731, 21.755], [3.203, -0.272, 23.34], [5.864, 1.477, 22.23], [4.627, 8.625, 15.685], [8.814, 6.892, 16.556], [2.138, 4.806, 17.405], [9.701, 3.23, 21.744], [3.343, 8.545, 19.018], [9.7, -0.272, 21.748], [4.499, 1.481, 23.706], [8.272, 3.166, 18.917], [4.449, -0.269, 21.752], [0.617, 4.978, 22.23], [0.788, 3.26, 17.892], [6.867, 0.815, 12.344], [5.67, 1.486, 20.043], [9.698, 6.729, 21.745], [1.73, 6.73, 21.95], [7.134, 5.628, 16.705], [9.748, 1.48, 23.704], [7.308, 8.479, 23.754], [7.307, 4.974, 23.759], [6.994, 1.6, 18.259], [5.864, 8.478, 22.232], [3.222, 1.353, 19.143], [3.182, 5.011, 19.36], [2.057, 1.478, 23.765], [10.066, 6.727, 19.506], [10.317, -0.355, 19.261], [7.16, 8.176, 16.656], [2.058, 8.478, 23.764], [0.488, 8.48, 20.147], [3.202, 6.728, 23.342], [6.979, -0.272, 21.938], [4.449, 3.235, 21.754], [1.729, -0.272, 21.952], [7.983, 6.677, 19.59], [0.617, 1.477, 22.233], [5.721, -0.223, 18.101], [7.184, 4.991, 18.567], [5.676, 5.004, 20.112], [9.749, 8.474, 23.704], [8.453, 6.724, 23.331], [10.161, 3.237, 19.487], [7.306, 1.475, 23.753], [4.332, -0.186, 19.625], [4.236, 6.696, 19.655], [0.616, 8.477, 22.233], [5.36, 6.829, 16.279], [6.98, 3.228, 21.94], [7.538, 3.737, 14.031], [0.348, 1.443, 20.051], [5.303, 5.394, 14.901], [6.976, 6.726, 21.946], [3.202, 3.228, 23.341], [9.748, 4.975, 23.701], [8.452, 3.225, 23.329], [0.367, 4.968, 20.152], [7.129, 1.302, 16.352], [4.499, 4.978, 23.716], [1.147, -0.22, 17.78], [2.056, 4.978, 23.761], [4.293, 3.211, 19.331], [3.468, 6.448, 16.963], [9.416, 8.316, 18.175], [4.501, 8.48, 23.71], [5.862, 4.975, 22.237], [0.984, 1.55, 13.346], [7.846, 9.049, 12.242], [6.148, -0.575, 16.122], [1.198, 6.632, 18.124], [2.081, 8.29, 17.097], [8.815, 6.301, 14.669], [2.08, 8.515, 14.685], [8.468, 0.674, 11.097], [7.246, 8.616, 18.843], [1.977, 1.702, 17.3], [10.244, 8.659, 13.251], [0.079, 7.734, 15.806], [5.675, 6.776, 18.313], [5.894, 3.354, 18.133], [9.331, 5.495, 17.928], [3.364, 3.266, 17.484], [3.718, 9.052, 13.895], [1.722, 4.777, 15.449], [2.474, 4.381, 12.854], [7.691, 1.415, 14.406]]}, "run_times": ["melt and quench of 2 cells with the learned potential PET-MAD, 64 runs (164 atoms): 2,116 to 5,305 s each on 4 vCPUs (AMD EPYC, Intel Xeon).", "r²SCAN relaxation, 128 runs (164 atoms): 418 to 20,547 s each on 16 vCPUs (AMD EPYC, Intel Xeon).", "HSE06 single point, 4 runs (164 atoms): 503 to 865 s each on 16 vCPUs (AMD EPYC, Intel Xeon)."]}